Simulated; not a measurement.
{"property": "capture of carriers at a defect's level", "host": "monoclinic HfO₂", "formula": "HfO2", "space_group": "P2_1/c", "defect": "Sn on a site of Hf next to an interstitial Li", "symbol": "Sn_Hf–Li_i", "level": "(+1/0)", "series": ["Capture at the levels of Sn_Hf–Li_i in monoclinic HfO₂", "Capture at the (+1/0) level of Sn_Hf in monoclinic HfO₂, alone and with a neighbouring defect", "Capture at the (+1/0) level of Li_i in monoclinic HfO₂, alone and with a neighbouring defect"], "method": "Every value is calculated by DFT, and not measured, in our plane-wave PAW DFT code. Each is under its method's name: the screened hybrid HSE06; DD-r²SCAN, which is r²SCAN with a share of 1/ε∞ = 0.22 of unscreened exact exchange; the middle-range hybrid HISS; or plain r²SCAN, whose gap is too narrow. The cell has 144 sites, on r²SCAN's lattice, with one mean-value k-point and smooth cutoffs centred on 510 eV (HSE06 and HISS) and 540 eV (DD-r²SCAN and r²SCAN). Each charge's start came from a search of many sites, shapes and spins in r²SCAN and HSE06, on an earlier build. HSE06 relaxed those starts. To find two states that a downhill path joins, one charge's structure is then given the other charge and relaxed. Each method relaxed both states at those spins, and followed each along the line through the minima, with closed shells kept unpolarised. Lower electronic states were searched for at both minima's structures, and not at the other points. The points take a looser SCF tolerance than the default, which moved a test's energy by under 0.2 meV. Where the carrier leaves its orbital on the defect, the difference of the two curves is extended as a straight line. Levels have Kumagai and Oba's correction (Phys. Rev. B 89, 195205), and count from that method's own band edges. The ions beyond the cell are added, as a second vibration that a point charge displaces, to the relaxation energies, Huang–Rhys factors, light, barriers and cross-sections. Cross-sections follow Alkauskas, Yan and Van de Walle (Phys. Rev. B 90, 075202), on each method's anharmonic curves. All take HSE06's electron–phonon coupling with the bands within 26 meV of the edge, uncorrected for the cell's charge, and a point charge's Sommerfeld factor at HSE06's harmonic mean mass. That analysis is by our own code. There is no spin–orbit coupling, dispersion term, vibrational entropy or narrowing of the gap by vibrations.", "lab_check": {"result": "This kind missed most of the marks that were set before it was compared with measurements. Only its levels passed. The figures are HSE06's, mostly for Si, Ge and GaN, and no gate oxide or silicon nitride was checked.", "levels": "Passed in HSE06 and DD-r²SCAN, and missed in the other two. 55 of 57 were found, and missed by 0.13 eV on average (10% of the gap), and by up to 0.67. DD-r²SCAN's missed by 0.13, HISS's by 0.18 and r²SCAN's by 0.28. Differences within a host missed by 0.14 eV, which is 90% of their mean size, though those over 0.2 eV had the right sign in 93% of pairs. The only three in oxides (Ga₂O₃ and ZnO) were all about 0.4 eV too shallow (34 to 71% of their depth). HSE06's gaps of GaN and AlN are 8% too narrow, and the other hybrids' 5 to 16% too wide. Oxides' gaps may be further off.", "relaxation_energies": "Missed. 20 were too large by 0.17 eV on average (53% of the measured mean), as an offset and not a factor, and the other hybrids' were larger still. In GaN about 0.07 eV of that comes from how the measured ones are defined. Changes within a host were good to 28%, and those over 0.1 eV had the right sign in 96% of pairs. Ten phonon energies were 37% too low, largely as they leave out the ions beyond the cell.", "light": "Missed. All 16 energies were too low, by 0.45 eV on average (17%; DD-r²SCAN's missed by 12% and HISS's by 11%) and by up to 1.3 in ZnO, though changes over 0.2 eV within a host all had the right sign. Ten widths in GaN were within 11% on average, but their order was unreliable.", "cross_sections": "Missed badly. 30 of 44 got a value. The 16 that release under three times their relaxation energy were off by a median factor of 10, and by up to 10⁵. The other 14 were off by a median factor of about 6,000, and by up to 10¹⁰ or more, nearly all too low, as were all 7 at attractive centres.", "barriers": "Missed. The cross-sections' own had a value for only 11, which missed by 0.02 eV on average, or as much as their size. Of the 16 classical barriers on the curves, 8 were under 0.1 eV, and the rest were 0.12 to 2.3 eV. So a high barrier or a small cross-section here doesn't show that the real capture is slow."}, "known_error": "A random sample, of 69 levels of 25 defects, was repeated in HSE06 in a cell about twice as large, at one k-point. In gaps over 2 eV the levels moved by 0.3% of the gap on average, the relaxation energies by 1.5% of their mean and the barriers by 5% of theirs. In narrower gaps those were 1.3%, 7% and 27%, the last mostly in a few cases. Cross-sections typically moved under twofold, but at worst by over 10⁵ (in Ge). By the later, fuller set of those repeats, about one in nine distances between the minima, and one in seven Huang–Rhys factors, moved by 10% or more. Searching 26 crossings in all coordinates changed their barriers by about 20% of their mean, and lowered 5 by over 0.1 eV. In a small cell, VASP's HSE06 repeated 172 sums of the two relaxation energies to 0.3% of their mean in the wider gaps, and to 0.5% in the narrower. In one more it ended in another electronic state, and was 55% higher. A barrier that rests on an extended curve is rough. Searching 61 defects again, with three times the random moves, found a lower state at 7 of their 183 stable charges (4%).", "definitions": "Q is the mass-weighted distance along the straight line from the higher charge's minimum (x = 0) to the lower's (x = 1). A charge's relaxation energy is its energy at the other's structure above its own minimum. Its phonon energy is from the cell's curvature along Q about that minimum, and its Huang–Rhys factor counts the phonons in its relaxation. A barrier on the curves is the least classical energy at which the two states meet, with the carrier at its band's edge. Tunnelling or a crossing off the line can make a real activation energy far lower, and a repulsive centre's field adds to it. Marcus's is (released − λ)²/4λ, for the mean relaxation energy λ, where the two are within twofold. A capture is inverted if it releases more than the final charge's relaxation energy. Light's energies are vertical ones, between the level and that band's edge. They're given where they lie in the gap and both charges keep the carrier on the defect, and don't show that it glows. A width is at half height, for a Gaussian. It takes one vibration along the line for all those in the cell, and so is narrower than they would give wherever soft and stiff ones both take part. A cross-section is for direct capture by many phonons alone, into one final structure, and is the coefficient over √(3kT/m), with the density-of-states mass. It leaves out capture through excited or hydrogen-like states, other vibrations, Auger capture and light, so a real one can be far larger. The carrier is taken to be in its band, though many oxides trap holes by themselves. A host's atom between the sites, with an empty site beside it, has sometimes just swung aside by about 1 Å, with its bonds whole. A small v is a vacancy.", "notes_with_values_in_HSE06_unless_they_name_another_method": ["In this host HSE06 traps a hole with no defect, about 0.11 eV from its band's edge. So a defect binds one only by as much as its level is deeper than that.", "Some of these results are doubtful; see the notes after them."], "band_gap_eV": {"HSE06": 5.72, "DD-r²SCAN": 6.58, "HISS": 6.58, "r²SCAN": 4.59}, "level_above_valence_band_eV": {"HSE06": 4.56, "DD-r²SCAN": 5.12, "HISS": 5.33, "r²SCAN": 3.78}, "distance_between_the_minima_u½Å": {"HSE06": 2.29, "DD-r²SCAN": 2.46, "HISS": 2.51, "r²SCAN": 2.15}, "longest_move_of_an_atom_Å": {"HSE06": 0.25, "DD-r²SCAN": 0.28, "HISS": 0.29, "r²SCAN": 0.23}, "part_of_each_relaxation_energy_from_ions_beyond_the_cell_eV": 0.28, "states": [{"charge": 1, "net_spin_μB": 0, "structure_in_HSE06": "One Li lies between the sites, with 5 O at 1.82 to 2.23 Å, 1 Sn at 2.41 Å and 1 Hf at 2.62 Å. One Sn lies on a 7-fold site of Hf, with 7 O at 2.04 to 2.55 Å and 1 Li at 2.41 Å. Those two atoms are 2.41 Å apart.", "relaxation_energy_eV": {"HSE06": 1.39, "DD-r²SCAN": 1.51, "HISS": 1.58, "r²SCAN": 1.27}, "phonon_energy_meV": {"HSE06": 46, "DD-r²SCAN": 46, "HISS": 46, "r²SCAN": 46}, "Huang_Rhys_factor": {"HSE06": 27.0, "DD-r²SCAN": 30.0, "HISS": 31.0, "r²SCAN": 25.0}}, {"charge": 0, "net_spin_μB": 1, "structure_in_HSE06": "One Li lies between the sites, with 5 O at 1.83 to 2.22 Å, 1 Sn at 2.40 Å and 2 Hf at 2.66 to 2.82 Å. One Sn lies on a 7-fold site of Hf, with 7 O at 2.05 to 2.60 Å and 1 Li at 2.40 Å. Those two atoms are 2.40 Å apart.", "relaxation_is_a_rough_one_from_an_extended_curve_in": "HSE06, DD-r²SCAN, HISS and r²SCAN", "relaxation_energy_eV": {"HSE06": 1.22, "DD-r²SCAN": 1.32, "HISS": 1.42, "r²SCAN": 1.01}, "phonon_energy_meV": {"HSE06": 40, "DD-r²SCAN": 40, "HISS": 41, "r²SCAN": 39}, "Huang_Rhys_factor": {"HSE06": 27.0, "DD-r²SCAN": 30.0, "HISS": 31.0, "r²SCAN": 22.0}}], "electron_capture": {"reaction": "Sn_Hf–Li_i(+1) + e⁻ → Sn_Hf–Li_i(0)", "centre": "attractive", "energy_released_eV": {"HSE06": 1.16, "DD-r²SCAN": 1.46, "HISS": 1.24, "r²SCAN": 0.81}, "barrier_rests_on_an_extended_curve_in": "HSE06, DD-r²SCAN, HISS and r²SCAN", "barrier_on_the_curves_eV": {"HSE06": 0.0, "DD-r²SCAN": 0.0, "HISS": 0.01, "r²SCAN": 0.01}, "Marcus's_barrier_eV": {"HSE06": 0.0, "DD-r²SCAN": 0.0, "HISS": 0.01, "r²SCAN": 0.02}, "absorbed_light_that_frees_the_carrier_eV": {"HSE06": 2.55, "DD-r²SCAN": 2.97, "HISS": 2.82, "r²SCAN": 2.08}, "doubts_on_the_cross_section": "A value over 2.7e-14 cm² passes what s-wave scattering allows at 300 K, so it only shows that the capture is very fast.", "direct_multiphonon_cross_section_at_300_K_cm²": {"HSE06": 7.2e-13, "DD-r²SCAN": 7.7e-13, "HISS": 6.6e-13, "r²SCAN": 4.8e-13}, "its_range_among_the_hybrids_in_decades": 0.1, "in_HSE06": {"coupling_eV_per_u½Å": 0.073, "coupling_taken_at": "Sn_Hf–Li_i(0)", "Sommerfeld_factor_at_300_K": 10.0, "coefficient_at_300_K_cm³_per_s": 6.8e-06, "cross_section_cm²": {"150 K": 1.6e-12, "450 K": 4.3e-13}, "its_activation_energy_near_300_K_eV": -0.03}}, "hole_capture": {"reaction": "Sn_Hf–Li_i(0) + h⁺ → Sn_Hf–Li_i(+1)", "centre": "neutral", "energy_released_eV": {"HSE06": 4.56, "DD-r²SCAN": 5.12, "HISS": 5.33, "r²SCAN": 3.78}, "barrier_on_the_curves_eV": {"DD-r²SCAN": "over 2.5", "HISS": "over 2.5"}, "Marcus's_barrier_eV": {"HSE06": 2.02, "DD-r²SCAN": 2.43, "HISS": 2.45, "r²SCAN": 1.53}, "emitted_light_eV": {"HSE06": 3.17, "DD-r²SCAN": 3.62, "HISS": 3.75, "r²SCAN": 2.51}, "its_width_at_0_K_eV": {"HSE06": 0.6, "DD-r²SCAN": 0.61, "HISS": 0.62, "r²SCAN": 0.59}, "doubts_on_the_cross_section": "In HSE06 the capture releases over three times its relaxation energy, where one vibration gives far too little, and other routes usually take over.", "direct_multiphonon_cross_section_at_300_K_cm²": {"HSE06": "under 1e-24", "DD-r²SCAN": "under 1e-24", "HISS": "under 1e-24", "r²SCAN": "under 1e-24"}, "in_HSE06": {"coupling_eV_per_u½Å": 0.008, "coupling_taken_at": "Sn_Hf–Li_i(0)", "Sommerfeld_factor_at_300_K": 1.0}}, "agreement_between_methods": {"the_level_lies": {"in the gap's upper half": "HSE06, DD-r²SCAN, HISS and r²SCAN"}, "the_lower_barrier_on_the_curves_is": {"the electron's": "HSE06, DD-r²SCAN, HISS and r²SCAN"}, "the_electron's_capture_is": {"not inverted": "HSE06, HISS and r²SCAN", "inverted": "DD-r²SCAN"}, "the_hole's_capture_is": {"inverted": "HSE06, DD-r²SCAN, HISS and r²SCAN"}, "range_of_λ_among_the_hybrids_as_percent_of_its_mean": 14}, "atoms_in_HSE06": {"orbital_that_takes_the_carrier": "By Löwdin's projections at x = 0.5 and one k-point, which can make like atoms differ, it has 44% on Sn1 (mostly s), 6% on O3 (mostly p) and 5% on O7 (mostly p), and 3% on the half of the atoms that is furthest from the defect.", "bonds_and_near_distances_that_change_most_Å_from_+1_to_0": ["O3–Sn1 2.135 → 2.449", "Hf2–O3 2.379 → 2.174", "O7–Li1 2.094 → 2.214", "O5–Sn1 2.051 → 2.169", "O8–Sn1 2.097 → 2.199", "O7–Sn1 2.072 → 2.174"], "columns": "atom | place at x = 0, in Å from the defect's middle | move to x = 1, in Å | moments at x = 0 and 1, in μB | Bader charges likewise", "nearest_atoms": ["Li1 | 0.61 0.21 -1.02 | -0.05 0.04 0.04 | 0.00 0.01 | 0.87 0.87", "Sn1 | -0.61 -0.21 1.02 | 0.00 -0.05 0.04 | 0.00 0.39 | 2.59 2.04", "O1 | 1.58 1.66 -1.54 | -0.01 0.01 0.00 | 0.00 0.00 | -1.41 -1.42", "O2 | 1.03 -0.83 -2.50 | -0.01 0.02 0.02 | 0.00 0.00 | -1.41 -1.41", "O3 | -1.15 1.10 -0.58 | -0.06 0.19 -0.16 | 0.00 0.08 | -1.41 -1.42", "O4 | 0.19 -0.90 2.76 | 0.01 -0.01 0.06 | 0.00 0.03 | -1.36 -1.36", "O5 | -2.14 -1.35 1.77 | -0.09 -0.09 0.11 | 0.00 0.07 | -1.38 -1.39", "O6 | 1.16 0.84 1.05 | 0.07 -0.01 0.01 | 0.00 0.06 | -1.38 -1.38", "O7 | 0.56 -1.60 0.03 | 0.06 -0.12 -0.01 | 0.00 0.07 | -1.38 -1.37", "O8 | -1.66 1.31 2.02 | -0.06 0.05 0.03 | 0.00 0.05 | -1.39 -1.39", "O9 | -1.79 -1.37 -0.93 | -0.02 -0.01 -0.04 | 0.00 0.04 | -1.39 -1.39", "Hf1 | 2.88 0.20 -2.33 | -0.02 0.00 0.01 | 0.00 0.00 | 2.75 2.75", "Hf2 | -0.13 2.84 -1.85 | -0.04 -0.01 -0.01 | 0.00 0.01 | 2.75 2.75", "Hf3 | -3.26 0.20 3.00 | 0.01 0.00 0.00 | 0.00 0.01 | 2.77 2.77"]}, "curves_in_HSE06": {"columns": "x | Q in u½Å | the cell's energy in eV above its own minimum, of Sn_Hf–Li_i(+1) | of Sn_Hf–Li_i(0). Brackets mark a point that the curve leaves out, as one charge's electrons are changing their state there or before it, and a dash one that wasn't obtained.", "points": ["-1.19 | -2.72 | 2.647 | –", "-0.92 | -2.10 | 1.438 | –", "-0.63 | -1.45 | 0.631 | –", "-0.34 | -0.77 | 0.164 | (1.249)", "0.00 | 0.00 | 0.000 | (0.876)", "0.25 | 0.57 | 0.079 | 0.536", "0.50 | 1.15 | 0.301 | 0.248", "0.75 | 1.72 | 0.648 | 0.063", "1.00 | 2.29 | 1.108 | 0.000", "1.37 | 3.15 | 1.988 | 0.143", "1.76 | 4.04 | 3.141 | 0.601", "2.16 | 4.96 | 4.568 | 1.402", "2.58 | 5.91 | 6.329 | 2.606"]}, "host_crystal": {"primitive_cell_Å": ["5.1136 0.0000 -0.0068", "0.0000 5.1816 0.0000", "-0.8647 0.0000 5.2237"], "supercell_matrix": [[-1, 2, -1], [1, 2, 1], [2, -1, -1]], "nearest_image_Å": 12.4, "means_over_directions_in_r²SCAN": {"optical_permittivity": 4.55, "static_permittivity": 17.6, "mean_longitudinal_optical_phonon_meV": 83}, "masses_of_one_band_and_valley_in_HSE06": {"electron": {"density_of_states": 1.6, "harmonic_mean": 1.3}, "hole": {"density_of_states": 3.1, "harmonic_mean": 2.7}}}, "notes_on_the_results": {"notes_with_values_in_HSE06_unless_they_name_another_method": ["Sn_Hf–Li_i(0) is never the lowest charge (a negative U), by at least 0.26 eV: +1 and -1 are equal at 4.30 eV from the valence band's edge."]}, "run_times": ["HSE06 relaxation and search for lower electronic states in our DFT code, 3 runs (145 atoms): 28 to 50 s each on one H100.", "HSE06 in our DFT code: both charges' relaxations, the points of both curves, and the searches for lower electronic states (145 atoms): 209 s on one H100.", "HSE06 relaxation of the perfect supercell, and band edges in the primitive cell, in our DFT code (144 atoms): 19 s on one H200.", "HSE06 electron–phonon couplings with the band edges in our DFT code (145 atoms): 163 s on one H100.", "DD-r²SCAN in our DFT code: both charges' relaxations, the points of both curves, and the searches for lower electronic states (145 atoms): 261 s on one H100.", "DD-r²SCAN relaxation of the perfect supercell, and band edges in the primitive cell, in our DFT code (144 atoms): 17 s on one H200.", "HISS in our DFT code: both charges' relaxations, the points of both curves, and the searches for lower electronic states (145 atoms): 261 s on one H100.", "HISS relaxation of the perfect supercell, and band edges in the primitive cell, in our DFT code (144 atoms): 49 s on one H200.", "r²SCAN in our DFT code: both charges' relaxations, the points of both curves, and the searches for lower electronic states (145 atoms): 1,178 s on 32 vCPUs (AMD EPYC 9755).", "r²SCAN relaxation of the perfect supercell, and band edges in the primitive cell, in our DFT code (144 atoms): 20 s on 32 vCPUs (AMD EPYC)."]}